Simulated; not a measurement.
{"formula": "YRh2Al10", "space_group": "Cmcm", "property": "orbital make-up of the electronic states", "method": {"name": "r²SCAN, with Löwdin's projections of the states", "program": "our DFT code", "known_error": "In our tests on 61 crystals, our DFT code and VASP agreed within 0.05 eV on a centre and 1 point on a share nine times in ten, but another choice of orbitals often changes a share by 10 to 60% of itself, and typically moves a centre by 0.1 eV, or by 0.3 for an early metal's d and 0.7 for a metal's p."}, "notes": ["Our DFT code projects the states on free atoms' orbitals, made orthogonal by Löwdin's method, and our own script averages over energy, so counts and shares are approximate.", "A shell's centre is the mean energy of the middle 80% of its filled states, over all its element's atoms, and its marks are the means around their 10% and 90% points. Its count includes its share of the bonds, so a formally empty shell has one too.", "Energies are from the Fermi level, and states are counted down to −12 eV, or −17 for Y 4d and Al 3p. A shell may have gaps between its marks, so its centre is a mean and needn't be a level. Weight in a distant band can pull a mark far out, and the centre too.", "Densities of states are of both spins, and are converged to about 5%, except beside narrow peaks and in dips. Those at the Fermi level are averaged over about 0.1 eV, so beside a steep edge they take in its tail.", "The rest of the states lies in shells that aren't named, such as most elements' outer s, or in no orbital, as between the atoms. Most metals' empty p shells aren't projected on, so their neighbours' counts and shares take in part of that weight.", "The d shell of Y is wide enough to take in part of the neighbours' states, so its weight in the filled states and at the Fermi level can be too high."], "structure": {"cell": {"a": 8.984, "b": 10.213, "c": 9.085}, "sites": [["Y", "4c", 0, 0.1269, 0.25], ["Rh", "8d", 0.25, 0.25, 0], ["Al", "8e", 0.2221, 0, 0], ["Al", "8f", 0, 0.1553, 0.6016], ["Al", "8f", 0, 0.3791, 0.0535], ["Al", "8g", 0.1471, 0.6274, 0.25], ["Al", "8g", 0.2291, 0.368, 0.25]], "relaxed_in": "r²SCAN", "starting_structure": "a calculated one from the Alexandria database"}, "values": {"filled_shells": {"Y 4d": {"electrons_per_atom": 2.3, "centre_eV": -2.81, "lower_mark_eV": -6.8, "upper_mark_eV": -0.5}, "Rh 4d": {"electrons_per_atom": 8.5, "centre_eV": -3.86, "lower_mark_eV": -5.8, "upper_mark_eV": -2.0}, "Al 3p": {"electrons_per_atom": 2.1, "centre_eV": -4.47, "lower_mark_eV": -8.7, "upper_mark_eV": -1.3}}, "states_at_the_fermi_level_per_eV_per_atom": 0.29, "mean_states_per_eV_per_atom_in_ranges_from_the_fermi_level": {"−1.5 to 0 eV": 0.25, "−0.3 to 0 eV": 0.22, "0 to 0.3 eV": 0.31, "0 to 1.5 eV": 0.42}, "shares_at_the_fermi_level_percent": {"Al 3p": 46, "Y 4d": 18, "Rh 4d": 13, "the rest": 23}, "states_at_the_fermi_level_per_eV_per_atom_of_its_element": {"Y 4d": 0.68, "Rh 4d": 0.24, "Al 3p": 0.18}}, "ground_state": {"method": "r²SCAN", "program": "our DFT code", "energy_above_hull_meV_per_atom": 0, "magnetic_order": "none"}, "notes_on_the_results": {"notes": ["Within 1.5 eV of the Fermi level the density of states, per eV and atom and averaged over about 0.1 eV, is highest (0.53) at +0.85 eV. Within 1.5 eV of the Fermi level it is lowest (0.18) at −0.35 eV."]}, "run_times": {"this_property": ["Our DFT code, r²SCAN single point with density of states (26 atoms, 144 k-points, 800-point k-mesh for the density of states): 95 s on 16 vCPUs (Intel Xeon)."]}}